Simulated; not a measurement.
{"formula": "Eu3YV4O16", "space_group": "C222", "property": "magnetic ordering temperature, exchange couplings and magnons", "method": {"name": "r²SCAN+U (U = 5.4 eV on Eu) linear response, with a classical Monte Carlo", "program": "The DFT code and UppASD 6.0.2", "known_error": "Our tests had too few crystals with such spins to give its error."}, "notes": ["These values belong to the calculated collinear order, which may well not be the real one, and another order would have others.", "The spins are turned slightly, with all the electrons free to relax, and the energy is mapped on E = −Σ J e·e over pairs of unit vectors, so a positive J favours parallel spins.", "The response is on a k-mesh of 75 points, with 252 empty bands and a smearing of 0.05 eV.", "The Curie–Weiss temperature is much rougher than an ordering temperature, and can have the wrong sign where couplings compete.", "With the same couplings, quantum spins S would have mean-field and Curie–Weiss temperatures (S + 1)/S times as large as these classical ones.", "The model leaves out the spins' dipolar energy, which matters where they order at a few kelvin.", "With a U the couplings and magnons may still be too strong. Classical spins order too low, which can hide that in the temperature.", "An element's sites are numbered as they come in the structure.", "The remaining notes are on the crystal's structure and ground state.", "r²SCAN puts Eu's filled 4f levels too high, which narrows the gap of a compound of divalent Eu or closes it, and its volume can be 5% too small. It also binds trivalent Eu too weakly, by about 0.6 eV for each Eu atom beyond its usual error, in our test against measurement.", "Beside the open 4f shell of trivalent Ce, Eu or Yb, the gap in r²SCAN usually opens at the 4f levels, and was 4 to 8 times too narrow in our tests on five oxides.", "r²SCAN can choose the wrong magnetic order, or give one to a crystal that really has none."], "caution": "Some of these results are doubtful; see the notes after them.", "values": {"curie_temperature_K": null}, "structure": {"cell": {"a": 6.341, "b": 10.188, "c": 10.226}, "sites": [["Eu", "2a", 0, 0, 0], ["Eu", "4k", 0.25, 0.25, 0.2515], ["Y", "2c", 0.5, 0, 0.5], ["V", "2b", 0, 0.5, 0], ["V", "2d", 0, 0, 0.5], ["V", "4k", 0.25, 0.25, 0.7467], ["O", "8l", 0.0801, 0.3431, 0.6561], ["O", "8l", 0.0783, 0.1591, 0.8381], ["O", "8l", 0.1718, 0.4091, 0.0911], ["O", "8l", 0.1741, 0.0906, 0.4101]], "relaxed_in": "r²SCAN", "starting_structure": "a guess, made by putting other elements into another crystal's structure, and relaxing or resizing it with learned potentials"}, "ground_state": {"method": "r²SCAN", "program": "dft", "energy_above_hull_meV_per_atom": 1, "magnetic_order": "ferromagnetic", "kind_of_order_is_decided_in_this_method": false}, "notes_on_the_results": {"notes": ["None of the figures below is given as a value, since its Eu has the moment of the trivalent ion, whose real orbital moment cancels its spin, so that the real crystal may lack the model's spins on Eu.", "In this calculation it is an insulator. Its spins are Eu1 6.00 and Eu2 6.00 μB, with what they induce around them.", "The chief couplings in meV, each with the first atom's number of such neighbours: Eu1–Eu2 −0.09 (4 at 3.95 Å); Eu2–Eu2 +0.01 (6 at 6.00 Å), +0.01 (2 at 6.04 Å).", "All of one atom's couplings add up to: Eu1 −0.35, Eu2 −0.10 meV. The model fades them out between 7 and 14 Å, and each sum is of the faded ones, though the chief couplings are given whole.", "Cooled in UppASD, the model ends in another collinear order, 0.24 meV per spin below this order. In that state the Eu1–Eu2 pairs at 3.95 Å that are parallel in this order have a mean cosine of −1.00, and the Eu1–Eu2 pairs at 5.98 Å that are parallel in this order have a mean cosine of −1.00.", "In a classical Monte Carlo (UppASD) the cooled state orders at 0.69 K, against 1.2 K in mean field. That state isn't the collinear order that was calculated. Couplings from small turns may not hold so far from the calculated order, so they suggest only that turning some spins would lower it. The Curie–Weiss temperature is −0.70 K for these classical spins.", "In our tests this response put near neighbours' couplings up to about 4 meV too far in favour of the order that it started from. With couplings as weak as these, that can decide whether the order is stable, and raise its temperature and its magnons' energies and speeds.", "The remaining notes are on the crystal's structure and ground state.", "Its Eu has a moment of about 6 μB, which marks it as trivalent, or nearly so. The real trivalent ion has no moment in its ground state, since its orbital moment, which is left out here, cancels its spin. r²SCAN also puts its one empty majority-spin 4f level at or just above the Fermi level, which closes any real gap or makes it far too narrow.", "The magnetic order is undecided, since the lowest states are too close to rank with confidence."]}, "run_times": {"this_property": ["r²SCAN+U single point (24 atoms, 48 k-points, spin-polarised, light settings): 63 s on 4 vCPUs (Intel Xeon).", "r²SCAN+U single point with exchange couplings (24 atoms, 75 k-points, spin-polarised): 20 min on 16 vCPUs (Intel Xeon).", "UppASD, classical Heisenberg Monte Carlo temperature scan with the model's ground state (3 spins and 152 couplings per cell, supercells of some thousands of spins): 23 s on 16 vCPUs (Intel Xeon).", "Together these used 5.5 vCPU-hours."]}}